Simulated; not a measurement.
{"formula": "EuRu4Sb12", "space_group": "Im-3", "property": "plasma frequency and Fermi velocity", "method": {"name": "r²SCAN", "program": "The DFT code and BoltzTraP2 26.3.1", "known_error": "In our tests on 28 metals, its plasma frequencies missed the measured ones by 13% in the median and were mostly too high, most of all in the magnets Fe and FeSn, at 1.7 and 2.6 times the measured."}, "notes": ["BoltzTraP2 interpolated the bands from 213 irreducible k-points. The sums over the Fermi surface are at 300 K, without spin–orbit coupling. The plasma frequency is Drude's, unscreened. All electrons are taken to have one mean free path λ, which isn't calculated. Correlations that make electrons heavier are left out.", "These are the figures of the magnetic order that is given, and can change much with that order.", "The remaining notes are on the crystal's structure and ground state.", "r²SCAN puts Eu's filled 4f levels too high, which narrows the gap of a compound of divalent Eu or closes it, and its volume can be 5% too small.", "r²SCAN can choose the wrong magnetic order in a metal."], "caution": "The crystal's structure or ground state is in some doubt; see the notes after the results.", "values": {"plasma_frequency_eV": 1.66, "rms_fermi_velocity_1e5_m_per_s": 2.12, "resistivity_times_mean_free_path_1e-16_ohm_m2": 44.1, "spin_polarisation_of_current_percent": 0}, "structure": {"cell": {"a": 9.341}, "sites": [["Eu", "2a", 0, 0, 0], ["Ru", "8c", 0.25, 0.25, 0.25], ["Sb", "24g", 0, 0.1581, 0.3421]], "relaxed_in": "r²SCAN", "starting_structure": "a calculated one from the Materials Project"}, "ground_state": {"method": "r²SCAN", "program": "dft", "energy_above_hull_meV_per_atom": 0, "magnetic_order": "ferromagnetic", "kind_of_order_is_decided_in_this_method": false}, "notes_on_the_results": {"notes": ["The mean plasma frequency is 1.17 eV for the majority spin and 1.18 eV for the minority spin, which add in squares. In these sums the two spins have 0.38 and 0.19 states per eV and atom, with root-mean-square velocities of 1.82 and 2.61 × 10⁵ m/s. With one relaxation time, the current's spin polarisation is 0%.", "The remaining notes are on the crystal's structure and ground state.", "The magnetic order is undecided, since the lowest states are too close to rank with confidence."]}, "run_times": {"this_property": ["r²SCAN single point with band energies, 7 runs (17 atoms, 6×6×6 k-mesh, spin-polarised): from 22 s (bands at 18 k-points) to 2.0 min (bands at 320 k-points) on 16 vCPUs (AMD EPYC), summing to 8.4 min.", "BoltzTraP2, band interpolation and Boltzmann transport, 4 runs (17 atoms, 16 bands): from 3 s (18 irreducible k-points) to 4 s (213 irreducible k-points) on 4 vCPUs (AMD EPYC), summing to 14 s.", "Together these used 2.3 vCPU-hours."]}}